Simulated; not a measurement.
{"formula": "La2Ag4In5", "space_group": "Immm", "property": "plasma frequency and Fermi velocity", "method": {"name": "r²SCAN", "program": "The DFT code and BoltzTraP2 26.3.1", "known_error": "In our tests on 28 metals, its plasma frequencies missed the measured ones by 13% in the median and were mostly too high, most of all in the magnets Fe and FeSn, at 1.7 and 2.6 times the measured."}, "notes": ["BoltzTraP2 interpolated the bands from 863 irreducible k-points. The sums over the Fermi surface are at 300 K, without spin–orbit coupling. The plasma frequency is Drude's, unscreened. All electrons are taken to have one mean free path λ, which isn't calculated. Correlations that make electrons heavier are left out."], "values": {"plasma_frequency_eV": 3.74, "rms_fermi_velocity_1e5_m_per_s": 5.79, "resistivity_times_mean_free_path_1e-16_ohm_m2": 21.7, "lowest_plasma_frequency_eV": 3.12, "highest_plasma_frequency_eV": 4.5, "resistivity_times_mean_free_path_along_best_axis_1e-16_ohm_m2": 15.7, "resistivity_times_mean_free_path_along_worst_axis_1e-16_ohm_m2": 33.2}, "structure": {"cell": {"a": 5.968, "b": 9.364, "c": 9.452}, "sites": [["La", "4i", 0, 0, 0.2213], ["Ag", "8l", 0, 0.3407, 0.2501], ["In", "2b", 0, 0.5, 0.5], ["In", "8n", 0.2515, 0.2981, 0]], "relaxed_in": "r²SCAN", "starting_structure": "a calculated one from the Alexandria database"}, "ground_state": {"method": "r²SCAN", "program": "dft", "energy_above_hull_meV_per_atom": 43, "magnetic_order": "none"}, "notes_on_the_results": {"notes": ["The plasma frequency is 4.50 eV along a, 3.46 along b and 3.12 along c, with a root mean square of 3.74. On their own k-mesh, these sums have 0.38 states per eV and atom at the Fermi level.", "The resistivity times λ is 15.7 × 10⁻¹⁶ Ω m² along a, 22.6 along b and 33.2 along c, with a harmonic mean of 21.7."]}, "run_times": {"this_property": ["r²SCAN single point with band energies, 7 runs (11 atoms, 180 k-points): from 10 s (bands at 136 k-points) to 31 s (bands at 863 k-points) on 16 vCPUs, summing to 2.4 min.", "BoltzTraP2, band interpolation and Boltzmann transport, 4 runs (11 atoms, 6 bands): from 4 s (54 irreducible k-points) to 7 s (863 irreducible k-points) on 4 vCPUs (Intel Xeon), summing to 21 s.", "Together these used 40 vCPU-minutes."]}}